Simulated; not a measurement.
{"material": "amorphous Al₄₆Si₄₅Ta₉ oxide", "family": "silicate, aluminate and oxynitride glasses", "design": {"Al": 46, "Mg": 0, "Sr": 0, "La": 0, "Y": 0, "Sc": 0, "Ta": 9, "Ti": 0, "nitrogen": 0}, "nominal_atomic_percent": {"Al": 16.34, "Si": 15.99, "Ta": 3.2, "O": 64.48}, "method": "A learned potential (a NEP fitted to r²SCAN) cooled 16 melts of about 399 atoms from 3641 K at 7 K/ps in LAMMPS. Anions were kept from pairing in the melts, and any percentage of N in the name is of the anions. The densities and neighbours are the potential's, at 300 K, over the 16 that stayed amorphous. The mean coordination counts the anions around a cation, which lie within 2.4 Å of Al, 2.1 Å of Si and 2.6 Å of Ta. The neighbours are counted in the same way. The rest are means over small cells, which the potential quenched faster. r²SCAN in the DFT code relaxed the atoms without spin, in a cell whose volume the potential had set, and HSE06 was run on the result. A gap lies between a cell's highest filled and lowest empty levels at Γ, so tail and defect states count. The formation energy is from the elements' crystals and O₂ and N₂ molecules, with no correction. The quench is many orders of magnitude faster than any real melt's, and the glass has no hydrogen or pores, so a deposited film may be denser or lighter. This composition may crystallise or unmix when it is really melted.", "check_against_measurements": {"summary": "This method's density was compared with 56 measurements on bulk silicate, aluminate and oxynitride glasses, of which 23 were new after the potential's last refit. It was 4% low on average and 11% low at worst, in the only glass with Ta, and a change between two glasses was off by 3.7% (root mean square). Only one glass had Ti, and every one with nitrogen also had Mg, Sr, Sc, Y or La. The number density is the same quantity over the known mean mass, so it has the same errors. No deposited film was compared, and nor was any gap, formation energy or coordination number.", "properties": {"density": {"bar": "met", "least_change_taken_as_resolved": "8%"}, "number density": {"bar": "met", "least_change_taken_as_resolved": "8%"}}}, "density_g_per_cm3": {"mean": 2.982, "standard_error": 0.013}, "atoms_per_nm3": {"mean": 71.849, "standard_error": 0.275}, "mean_coordination": {"mean": 4.233, "standard_error": 0.008}, "formation_energy_ev_per_atom": {"mean": -2.983, "standard_error": 0.004}, "r2scan_gap_ev": {"mean": 4.089, "standard_error": 0.145}, "hse06_gap_ev": {"mean": 5.297, "standard_error": 0.152}, "each_glass_density_g_per_cm3": [3.024, 3.003, 3.048, 3.009, 2.972, 3.043, 3.032, 3.016, 2.883, 2.967, 2.944, 2.967, 2.978, 3.021, 2.866, 2.935], "neighbours": {"Al": {"O": {"number": 4.28, "distance_angstrom": 1.809}}, "Si": {"O": {"number": 4.001, "distance_angstrom": 1.628}}, "Ta": {"O": {"number": 5.157, "distance_angstrom": 1.972}}}, "small_cells": {"asked": 6, "relaxed": 6, "with_hse06": 6, "whose_relaxation_ended_early": 0, "with_crystalline_order": 0}, "run_times": ["a learned potential's quench at 7 K/ps in LAMMPS, 4 melts to a run, 4 runs (399 to 400 atoms): 2,695 to 3,007 s each on 4 vCPUs (AMD EPYC, Intel Xeon).", "a learned potential's quench of 6 small cells in LAMMPS (82 atoms): 161 s on 4 vCPUs (AMD EPYC).", "r²SCAN relaxation, 6 runs (81 to 82 atoms): 21 to 63 s each on 16 vCPUs (AMD EPYC, Intel Xeon).", "r²SCAN single point, 6 runs (81 to 82 atoms): 7 to 10 s each on 16 vCPUs (AMD EPYC, Intel Xeon).", "HSE06 single point, 6 runs (81 to 82 atoms): 14 to 31 s each on 16 vCPUs (AMD EPYC, Intel Xeon)."]}